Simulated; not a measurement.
{"formula": "C16H15N3", "space_group": "P-1", "property": "spin–orbit splittings at the band edges", "method": {"name": "r²SCAN with spin–orbit coupling", "program": "dft", "known_error": "In our tests on 11 semiconductors with no atom heavier than tellurium, r²SCAN's split-off energies were typically 5% under the measured ones (in Carrier and Wei, arXiv:cond-mat/0403409), while its gaps are usually too narrow, and its spin splittings have had only one test against measurement (Sakano et al., arXiv:1205.3005)."}, "notes": ["The bands, and so the gap, were made self-consistent with spin–orbit coupling, with no atom moved.", "The crystal has an inversion, which with time reversal keeps every level twofold, so no band's spins are split.", "Coordinates of k are in the reciprocal axes of the conventional cell.", "The remaining notes are on the crystal's structure and ground state.", "In a crystal of molecules, the gap in r²SCAN+rVV10 was typically 35 to 45% narrower than by G₀W₀ in our tests."], "values": {"r²SCAN_gap_without_the_coupling_eV": 2.38, "r²SCAN_gap_with_the_coupling_eV": 2.38, "valence_top_at": "zone-boundary point k = (0.5, −0.5, 0)", "conduction_bottom_at": "zone-boundary point k = (0.5, −0.5, 0)", "valence_spin_splitting_meV": 0, "valence_spin_splitting_coefficient_α_eV_Å": 0, "conduction_spin_splitting_meV": 0, "conduction_spin_splitting_coefficient_α_eV_Å": 0}, "structure": {"cell": {"a": 7.901, "b": 7.743, "c": 9.785, "alpha": 89.42, "beta": 83.22, "gamma": 90.23}, "sites": [["C", "2i", 0.0322, 0.2769, 0.4349], ["C", "2i", 0.0659, 0.7638, 0.1239], ["C", "2i", 0.0733, 0.498, 0.2534], ["C", "2i", 0.0818, 0.5416, 0.7929], ["C", "2i", 0.0891, 0.1842, 0.5427], ["C", "2i", 0.1469, 0.3861, 0.3524], ["C", "2i", 0.1507, 0.7315, 0.5906], ["C", "2i", 0.1551, 0.4249, 0.8812], ["C", "2i", 0.1676, 0.7078, 0.7428], ["C", "2i", 0.1712, 0.9084, 0.1023], ["C", "2i", 0.258, 0.1938, 0.5684], ["C", "2i", 0.3089, 0.8739, 0.175], ["C", "2i", 0.3188, 0.3893, 0.3759], ["C", "2i", 0.3215, 0.4624, 0.9339], ["C", "2i", 0.3737, 0.2937, 0.4831], ["C", "2i", 0.4598, 0.9864, 0.1859], ["H", "2i", -0.0012, 0.104, 0.6074], ["H", "2i", 0.1085, 0.8165, 0.8019], ["H", "2i", 0.1496, 0.0227, 0.0426], ["H", "2i", 0.2078, 0.8527, 0.5499], ["H", "2i", 0.22, 0.6279, 0.533], ["H", "2i", 0.3018, 0.7064, 0.7589], ["H", "2i", 0.2988, 0.1234, 0.6548], ["H", "2i", 0.3358, 0.5979, 0.9598], ["H", "2i", 0.3312, 0.383, 0.0253], ["H", "2i", 0.4073, 0.4718, 0.313], ["H", "2i", 0.4286, 0.4284, 0.8574], ["H", "2i", 0.4518, 0.1044, 0.1253], ["H", "2i", 0.4216, 0.0792, 0.8516], ["H", "2i", 0.4664, 0.0231, 0.2927], ["H", "2i", 0.5059, 0.3, 0.5023], ["N", "2i", 0.0832, 0.2748, 0.9202], ["N", "2i", 0.1474, 0.6515, 0.2081], ["N", "2i", 0.296, 0.719, 0.2397]], "relaxed_in": "r²SCAN+rVV10", "starting_structure": "a measured one from the Crystallography Open Database"}, "ground_state": {"method": "r²SCAN+rVV10", "program": "dft", "energy_above_hull_meV_per_atom": 169, "magnetic_order": "none"}, "notes_on_the_results": {"notes": ["Without the coupling, neither edge is a threefold level that lies clear of the other bands, so no split-off energy is given."]}, "run_times": {"this_property": ["r²SCAN single point, 2 runs (68 atoms): 9 s (16 k-points) and 31 s (72 k-points) on 16 vCPUs (Intel Xeon).", "r²SCAN single point with band energies, 2 runs (68 atoms, 16 k-points): 19 s (bands at 7 k-points) and 33 s (bands at 80 k-points) on 16 vCPUs (Intel Xeon).", "r²SCAN+SOC single point with band energies (68 atoms, 16 k-points, with a search for the band edges over many further k-points): 58 s on 16 vCPUs (Intel Xeon).", "Together these used 40 vCPU-minutes."]}}